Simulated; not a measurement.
{"film": "borosilicate glass with four B to 15 Si", "guest": "La", "method": "Plane-wave PAW DFT in our DFT code, at Γ, in fixed periodic cells with one added atom of the guest. Many starts were proposed by a learned potential, and r²SCAN found every structure here, with a cutoff of 330 eV, coarse grids and a held total spin. Energies are single points at those structures, with a free spin and the program's search for lower electronic states, in r²SCAN, r²SCAN+rVV10 and PBEsol at 570 eV, and in HSE06 and DD-PBE0 at 510 eV. (The cutoffs are smooth, and the program's warnings quote their upper ends, 10% higher.) Another method may prefer another site, spin or path than r²SCAN's. DD-PBE0 is PBE0 with 1/ε∞ of exact exchange, here 0.47. A full shell with a wide gap was tested for a magnetic state only in r²SCAN. There is no spin–orbit coupling, and no thermal or zero-point term. A cell's highest filled and lowest empty Kohn–Sham levels are given where they lie at the guest, shifted for its images, which can put them outside the gap.", "cells": "The film is modelled by 5 periodic cells, with no surface, which were chosen from 12 for a low energy and a wide gap. Each was built from chosen groups, with no dangling bond, by Wooten, Winer and Weaire's bond switching on our own rough springs, at a chosen 2.12 g/cm³, so its chemistry is assumed, and a deposited film has more defects. The learned potential PET-MAD-S 1.6 then relaxed each, with or without a brief anneal, and kept whichever of 40 or more local disturbances lowered it, and r²SCAN+rVV10 relaxed it to zero stress. This record uses 2 of them.", "check_against_measurements": "We found no measured energy of solution or charge level to check these against. Ten ions' bonds in silica, two silicate glasses and As₂Se₃ were a mean of 3.7% from those in X-ray absorption, and mostly too long, which missed our mark of 3%. The measured ions have compensating charges nearby, which these lack, and six are in a glass of another composition.", "known_errors": "Cells scatter by a median 0.14 eV, and in 10 trials another seed's first search moved the stablest energy by a mean of 0.15 eV (each about 6% of a typical one), and at worst by 0.65 eV. In cells four times as large, 9 energies at charge +1 moved by a mean of 0.02 eV (about 1%), 16 at +2 by 0.10 eV (2%), and 10 at higher charges by 0.25 eV (5%), and at worst by 0.53 eV. About a tenth of charged sites have a potential that is centred away from the guest, and can be further off. VASP's r²SCAN, at the same structures, differed from 21 energies of solution by a mean of 0.04 eV (1.5%). A search twice as hard found a site over 0.1 eV lower for 16 of 81 charges, and ended that much higher for 3. Real films have rarer and deeper sites, and other defects, than a few small cells do, and their density may differ.", "film_alone": {"atoms_in_a_cell": {"Si": 30, "B": 8, "O": 72}, "density_g_per_cm3": 2.11, "r²SCAN_permittivity_at_Γ_as_a_median_of_three_cells": {"static": 3.62, "optical": 2.11}, "gap_at_Γ_eV": {"r²SCAN": 6.36, "r²SCAN+rVV10": 6.22, "PBEsol": 5.68, "HSE06": 7.48, "DD-PBE0": 10.54}}, "definitions": "An energy of solution is that of moving one atom from its own crystal (fcc La, relaxed in each semilocal method on a dense mesh), or from the vacuum, to the lowest site found in a cell. Any electrons go to or from the middle of that method's gap. A real contact sets another Fermi level, and each eV higher adds the charge × 1 eV, so a negative energy needn't mean that the metal dissolves. A charge is the whole cell's, and needn't be the guest's oxidation state. Its images are corrected by Kumagai and Oba's scheme. Charges from 0 to +3 were tried. A learned potential relaxed over 100 starts in a cell, in its voids and its bonds, and at each charge r²SCAN relaxed the lowest few and some others. The guest replaces no atom, so a slow reaction with the film could end lower. A charge has values only if r²SCAN leaves no loose electron, hole or spin in the film in at least half of the cells, though the film's own bonds may take up or give a pair of electrons. A level under 0 or over the gap lies in a band. Two of the film's atoms count as bonded up to 0.33 Å over their covalent radii's sum, unless both are Si, Ge, B or P and they share two or more N, O or C neighbours. A bond is listed as broken or made only if their distance also changes by over 0.5 Å, and a metal's contacts with metals, Si or Ge aren't listed.", "stablest_charge_at_mid-gap": {"r²SCAN": "+1", "r²SCAN+rVV10": "+1", "PBEsol": "+1", "HSE06": "+1", "DD-PBE0": "+1"}, "its_mean_energy_of_solution_eV": {"from_its_crystal": {"r²SCAN": -1.4, "r²SCAN+rVV10": -1.58, "PBEsol": -1.04}, "from_the_free_atom": {"r²SCAN": -5.33, "r²SCAN+rVV10": -5.79, "PBEsol": -5.79, "HSE06": -5.31, "DD-PBE0": -5.49}}, "references'_moments_μB": {"the_free_atom": {"r²SCAN": 3.0, "r²SCAN+rVV10": 3.0, "PBEsol": 1.0, "HSE06": 1.0, "DD-PBE0": 3.0}}, "mean_charge_levels_over_the_valence_edge_eV": {"r²SCAN": {"+3/+1": 2.18, "+1/0": 4.73}, "r²SCAN+rVV10": {"+3/+1": 2.19, "+1/0": 4.71}, "PBEsol": {"+3/+1": 1.85, "+1/0": 4.37}, "HSE06": {"+3/+1": 3.07, "+1/0": 5.7}, "DD-PBE0": {"+3/+2": 5.06, "+2/+1": 5.07, "+1/0": 7.67}}, "methods_agree_on": {"the_stablest_charge": true, "the_sign_from_its_crystal": true, "the_sign_from_the_free_atom": true}, "by_charge": {"+1": {"mean_from_its_crystal_eV": {"r²SCAN": -1.4, "r²SCAN+rVV10": -1.58, "PBEsol": -1.04}, "mean_from_the_free_atom_eV": {"r²SCAN": -5.33, "r²SCAN+rVV10": -5.79, "PBEsol": -5.79, "HSE06": -5.31, "DD-PBE0": -5.49}, "r²SCAN_lowest_sites": {"cell 1": {"from_its_crystal_eV": -1.59, "charge_correction_in_that_eV": 0.55, "film's_bonds_changed": {"broken": {"Si–O": 1, "B–O": 1}, "made": {"Si–B": 1}}, "neighbours_Å": "O 2.14, O 2.14, O 2.79, O 2.84, O 2.86, O 2.97", "guest's_Bader_charge_e": 2.23, "cell's_moment_μB": 0, "lowest_empty_level": {"over_the_film's_valence_edge_eV": 4.37, "share_on_the_guest": 0.94}}, "cell 2": {"charge_correction_in_that_eV": 0.51, "film's_bonds_changed": {"broken": {"B–O": 2}, "made": {"B–B": 1}}, "neighbours_Å": "O 2.16, O 2.23, O 2.60, O 2.77, O 2.88, O 2.91, O 2.94, O 3.07", "guest's_Bader_charge_e": 2.24, "cell's_moment_μB": 0, "lowest_empty_level": {"over_the_film's_valence_edge_eV": 4.64, "share_on_the_guest": 0.92}, "atoms_within_3.6_Å_of_the_guest_xyz": "O -1.49 -1.22 -0.98; O 1.74 -1.29 0.53; O -1.04 -1.59 1.78; O -0.82 1.57 -2.13; O -1.10 0.80 2.54; O 1.69 1.01 -2.14; O 0.02 2.66 1.24; O -2.32 1.91 0.61; O 3.07 0.86 0.32; Si 3.16 -0.76 0.04; Si -1.42 2.26 1.90; Si -1.80 -0.65 2.87; B -0.82 -2.96 1.57; B -2.48 -1.76 -1.70; Si 0.63 2.06 -2.76"}}}, "+2": {"mean_from_its_crystal_eV": {"r²SCAN": -0.34, "r²SCAN+rVV10": -0.61}, "mean_from_the_free_atom_eV": {"r²SCAN": -4.27, "r²SCAN+rVV10": -4.82, "PBEsol": -4.49, "HSE06": -4.5, "DD-PBE0": -5.29}, "r²SCAN_lowest_sites": {"cell 1": {"from_its_crystal_eV": -0.02, "charge_correction_in_that_eV": 1.88, "film's_bonds_changed": "none", "neighbours_Å": "O 2.71, O 2.74, O 2.84, O 2.86, O 2.97, O 2.98, O 3.04, O 3.20", "guest's_Bader_charge_e": 1.77, "cell's_moment_μB": 1.0, "guest's_Hirshfeld_moment_μB": 0.82, "highest_filled_level": {"over_the_film's_valence_edge_eV": 2.47, "share_on_the_guest": 0.75}, "lowest_empty_level": {"over_the_film's_valence_edge_eV": 2.94, "share_on_the_guest": 0.91}, "atoms_within_3.6_Å_of_the_guest_xyz": "O 0.58 -2.64 0.22; O -2.47 1.15 -0.35; O 2.35 -1.34 0.85; O -0.79 2.60 0.90; O -0.30 1.64 -2.46; O 2.28 1.02 1.64; O -2.76 -1.26 -0.15; O 2.17 1.32 -1.94; B 1.94 -2.61 0.54; Si -2.08 2.73 -0.11; Si 1.11 1.09 -3.14"}, "cell 2": {"charge_correction_in_that_eV": 1.85, "film's_bonds_changed": "none", "neighbours_Å": "O 2.70, O 2.70, O 2.71, O 2.79, O 2.80, O 2.85, O 2.96, O 3.04", "guest's_Bader_charge_e": 1.77, "cell's_moment_μB": 1.0, "guest's_Hirshfeld_moment_μB": 0.79, "highest_filled_level": {"over_the_film's_valence_edge_eV": 3.03, "share_on_the_guest": 0.71}, "lowest_empty_level": {"over_the_film's_valence_edge_eV": 3.75, "share_on_the_guest": 0.95}}}}, "+3": {"mean_from_its_crystal_eV": {"r²SCAN": 0.61, "r²SCAN+rVV10": 0.27, "PBEsol": 0.93}, "mean_from_the_free_atom_eV": {"r²SCAN": -3.32, "r²SCAN+rVV10": -3.95, "PBEsol": -3.81, "HSE06": -3.97, "DD-PBE0": -5.09}, "r²SCAN_lowest_sites": {"cell 1": {"from_its_crystal_eV": 1.0, "charge_correction_in_that_eV": 4.04, "film's_bonds_changed": "none", "neighbours_Å": "O 2.47, O 2.53, O 2.62, O 2.63, O 2.68, O 2.75, O 2.76, O 2.92, O 3.05", "guest's_Bader_charge_e": 2.33, "cell's_moment_μB": 0, "lowest_empty_level": {"over_the_film's_valence_edge_eV": 0.57, "share_on_the_guest": 0.96}, "atoms_within_3.6_Å_of_the_guest_xyz": "O -2.34 0.10 0.79; O 0.12 -1.92 -1.64; O 1.39 1.71 -1.41; O -1.11 -1.83 1.52; O 2.36 1.10 0.61; O 0.96 -2.55 0.37; O -0.71 0.12 -2.66; O -1.63 2.42 0.26; B 2.60 1.39 -0.75; O 0.51 2.61 1.51; B 0.89 -2.89 -0.98; Si -2.60 -1.22 1.78; Si -3.02 1.61 0.51; Si -0.61 -1.48 -3.08; Si -0.06 -3.12 1.54; Si 2.09 2.30 1.77"}, "cell 2": {"charge_correction_in_that_eV": 4.07, "film's_bonds_changed": "none", "neighbours_Å": "O 2.55, O 2.55, O 2.58, O 2.59, O 2.83, O 2.84, O 2.85, O 2.86", "guest's_Bader_charge_e": 2.39, "cell's_moment_μB": 0, "lowest_empty_level": {"over_the_film's_valence_edge_eV": 0.23, "share_on_the_guest": 0.97}, "atoms_within_3.6_Å_of_the_guest_xyz": "O -1.94 0.63 1.53; O -2.38 0.58 -0.72; O 0.10 -2.44 0.85; O 0.43 -0.66 2.47; O -0.61 -2.36 -1.45; O 1.67 1.99 1.15; O 1.29 2.12 -1.40; O 0.89 -1.02 -2.51; B -2.89 0.83 0.55; Si 0.74 -2.30 2.36; B 0.22 -2.25 -2.55; Si -0.63 -3.46 -0.23; Si 1.98 2.98 -0.15"}}}}, "doubts": ["Some of these results are doubtful; see the notes after them."], "notes_on_the_results": {"doubts": ["At charge 0 in cell 1, in DD-PBE0, an electron lies in the film, away from the guest."]}, "run_times": ["the guest's starting places, by geometry alone, 2 runs: 10 to 18 s each on 4 vCPUs (AMD EPYC, Intel Xeon).", "relaxations with a learned potential, and not DFT, 16 runs (111 atoms): 6 to 37 s each on one shared H100.", "relaxations at each charge, in r²SCAN at the searches' cutoff, in our DFT code, 2 runs (111 atoms): 2,373 to 5,403 s each on 16 vCPUs (AMD EPYC, Intel Xeon).", "single points in r²SCAN, then r²SCAN+rVV10, then PBEsol, with the search for lower states, in our DFT code, 10 runs (110 to 111 atoms): 58 to 417 s each on 8 vCPUs (AMD EPYC, AMD EPYC 9755).", "single points in HSE06, then DD-PBE0, with the search for lower states, in our DFT code, 2 runs (110 atoms): 16 to 19 s each on one H200.", "relaxations at each charge, in r²SCAN at the searches' cutoff, in our DFT code, 2 runs (111 atoms): 530 to 3,157 s each on 4 vCPUs (AMD EPYC, Intel Xeon).", "single points in HSE06, then DD-PBE0, with the search for lower states, in our DFT code, 8 runs (111 atoms): 17 to 35 s each on one H100.", "relaxations of the film with the guest taken out, in r²SCAN at the searches' cutoff, in our DFT code, 2 runs (110 atoms): 444 to 516 s each on 4 vCPUs (AMD EPYC 9755).", "single points in r²SCAN, with the search for lower states, in our DFT code (110 atoms): 219 s on 8 vCPUs (Intel Xeon).", "the free atom in r²SCAN, in our DFT code (1 atoms): 119 s on 8 vCPUs (AMD EPYC).", "the free atom in r²SCAN+rVV10, in our DFT code (1 atoms): 150 s on 8 vCPUs (AMD EPYC).", "the free atom in PBEsol, in our DFT code (1 atoms): 238 s on 8 vCPUs (AMD EPYC).", "the free atom in HSE06, in our DFT code (1 atoms): 66 s on 8 vCPUs (AMD EPYC).", "the free atom in DD-PBE0, in our DFT code (1 atoms): 419 s on 8 vCPUs (AMD EPYC).", "the guest's own crystal, relaxed in r²SCAN, in our DFT code (1 atoms): 37 s on 8 vCPUs (AMD EPYC).", "the guest's own crystal, relaxed in r²SCAN+rVV10, in our DFT code (1 atoms): 22 s on 8 vCPUs (AMD EPYC).", "the guest's own crystal, relaxed in PBEsol, in our DFT code (1 atoms): 11 s on 8 vCPUs (AMD EPYC)."]}